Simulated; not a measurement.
{"formula": "YNi2Sn2", "space_group": "C2/m", "property": "plasma frequency and Fermi velocity", "method": {"name": "r²SCAN", "program": "The DFT code and BoltzTraP2 26.3.1", "known_error": "In our tests on 28 metals, its plasma frequencies missed the measured ones by 13% in the median and were mostly too high, most of all in the magnets Fe and FeSn, at 1.7 and 2.6 times the measured."}, "notes": ["BoltzTraP2 interpolated the bands from 632 irreducible k-points. The sums over the Fermi surface are at 300 K, without spin–orbit coupling. The plasma frequency is Drude's, unscreened. All electrons are taken to have one mean free path λ, which isn't calculated. Correlations that make electrons heavier are left out."], "values": {"plasma_frequency_eV": 4.82, "rms_fermi_velocity_1e5_m_per_s": 5.18, "resistivity_times_mean_free_path_1e-16_ohm_m2": 11.5, "lowest_plasma_frequency_eV": 4.64, "highest_plasma_frequency_eV": 5.01, "resistivity_times_mean_free_path_along_best_axis_1e-16_ohm_m2": 11.0, "resistivity_times_mean_free_path_along_worst_axis_1e-16_ohm_m2": 12.4}, "structure": {"cell": {"a": 10.352, "b": 4.139, "c": 4.76, "beta": 107.93}, "sites": [["Y", "2a", 0, 0, 0], ["Ni", "4i", 0.2635, 0, 0.8599], ["Sn", "4i", 0.352, 0, 0.4172]], "relaxed_in": "r²SCAN", "starting_structure": "a calculated one from the Alexandria database"}, "ground_state": {"method": "r²SCAN", "program": "dft", "energy_above_hull_meV_per_atom": 43, "magnetic_order": "none"}, "notes_on_the_results": {"notes": ["The plasma frequency is 5.01 eV at 12° from a, 4.80 along b and 4.64 at 12° from the normal to the ab plane, with a root mean square of 4.82. On their own k-mesh, these sums have 0.64 states per eV and atom at the Fermi level.", "The resistivity times λ is 11.0 × 10⁻¹⁶ Ω m² along b, 11.1 at 3° from a and 12.4 at 3° from the normal to the ab plane, with a harmonic mean of 11.5.", "The remaining notes are on the crystal's structure and ground state.", "Another structure of this formula, one built by analogy in space group P4/nmm, lies 29 meV per atom below the crystal."]}, "run_times": {"this_property": ["r²SCAN single point with band energies, 2 runs (5 atoms, 480 k-points): 19 s (bands at 216 k-points) and 28 s (bands at 320 k-points) on 4 vCPUs (Intel Xeon).", "r²SCAN single point with band energies (5 atoms, 480 k-points, bands at 632 k-points): 6 s on 16 vCPUs (AMD EPYC).", "BoltzTraP2, band interpolation and Boltzmann transport, 2 runs (5 atoms, 4 bands): 7 s (216 irreducible k-points) and 9 s (632 irreducible k-points) on 4 vCPUs (AMD EPYC).", "Together these used 5.8 vCPU-minutes."]}}